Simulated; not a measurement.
{"formula": "Sr2YMnO5", "space_group": "Cmc2_1", "property": "orbital make-up of the electronic states", "method": {"name": "r²SCAN+U (U = 1.7 eV on Mn), with Löwdin's projections of the states", "program": "our DFT code", "known_error": "In our tests on eleven compounds of Cr to Ni, VASP's U, which acts on other orbitals than our DFT code's, gave the d states 1 to 9 points more of the valence edge, in one made the lowest empty state another band's, and moved the d states' centre up by up to 0.4 eV and the anion's p down by up to 0.6 in the five where those were compared, while another choice of orbitals often changes a share by 10 to 60% of itself."}, "notes": ["Our DFT code projects the states on free atoms' orbitals, made orthogonal by Löwdin's method, and our own script averages over energy, so counts and shares are approximate.", "A shell's centre is the mean energy of the middle 80% of its filled states, over all its element's atoms, and its marks are the means around their 10% and 90% points. Its count includes its share of the bonds, so a formally empty shell has one too.", "What a shell has below the lowest energy that is counted, as in the 2s bands of N, O and F, is left out, so its count can be short.", "Energies are from the valence-band top, and states are counted down to −12 eV. A shell may have gaps between its marks, so its centre is a mean and needn't be a level. Weight in a distant band can pull a mark far out, and the centre too.", "The U lowers the filled states of the shell that it acts on and raises the empty ones, so these figures depend on its size.", "The shares of the highest filled and the lowest empty state are means over any states that are degenerate with them. Those within 0.3 eV can differ, since a flatter band nearby can outweigh that state.", "The rest of the states lies in shells that aren't named, such as most elements' outer s, or in no orbital, as between the atoms. Most metals' empty p shells aren't projected on, so their neighbours' counts and shares take in part of that weight.", "The empty d shell of Sr is projected on for the shares, and not for the counts.", "The d shells of Sr and Y are wide enough to take in part of the neighbours' states, so their weight in the filled states can be too high.", "The remaining notes are on the crystal's structure and ground state.", "In our tests on oxides, the gap in r²SCAN with a U missed measured ones by 0.5 eV on average, and was about as often too wide as too narrow.", "r²SCAN+U can choose the wrong magnetic order, or give one to a crystal that really has none."], "caution": "The crystal's structure or ground state is in some doubt; see the notes after the results.", "structure": {"cell": {"a": 3.452, "b": 13.289, "c": 11.279}, "sites": [["Sr", "4a", 0, 0.0896, 0], ["Sr", "4a", 0, 0.149, 0.3767], ["Y", "4a", 0, 0.2107, 0.657], ["Mn", "4a", 0, 0.4782, 0.2365], ["O", "4a", 0, 0.0456, 0.6462], ["O", "4a", 0, 0.2726, 0.0252], ["O", "4a", 0, 0.3322, 0.2823], ["O", "4a", 0, 0.3789, 0.6951], ["O", "4a", 0, 0.4858, 0.9006]], "relaxed_in": "r²SCAN+U (U = 1.7 eV on Mn)", "starting_structure": "a calculated one from the Alexandria database"}, "values": {"filled_shells": {"Y 4d": {"electrons_per_atom": 1.3, "centre_eV": -2.89, "lower_mark_eV": -4.4, "upper_mark_eV": -1.6}, "Mn 3d": {"electrons_per_atom": 5.0, "centre_eV": -3.23, "lower_mark_eV": -4.7, "upper_mark_eV": -0.4}, "O 2p": {"electrons_per_atom": 5.1, "centre_eV": -2.35, "lower_mark_eV": -4.1, "upper_mark_eV": -1.0}}, "shares_within_0.3_eV_of_the_valence_band_top_percent": {"O 2p": 59, "Mn 3d": 35, "Sr 4d": 2, "Y 4d": 1, "the rest": 3}, "shares_within_0.3_eV_of_the_conduction_band_bottom_percent": {"Mn 3d": 53, "O 2p": 37, "Sr 4d": 2, "Y 4d": 1, "the rest": 7}, "shares_of_the_highest_filled_state_percent": {"O 2p": 61, "Mn 3d": 35, "Sr 4d": 1, "Y 4d": 1, "the rest": 3}, "shares_of_the_lowest_empty_state_percent": {"Mn 3d": 53, "O 2p": 32, "Sr 4d": 3, "Y 4d": 2, "the rest": 10}}, "ground_state": {"method": "r²SCAN+U", "program": "our DFT code", "energy_above_hull_meV_per_atom": 92, "magnetic_order": "antiferromagnetic"}, "notes_on_the_results": {"notes": ["The remaining notes are on the crystal's structure and ground state.", "The electrons with a U may settle in several states, and this is the lowest that a search found in this cell."]}, "run_times": {"this_property": ["Our DFT code, r²SCAN+U single point with density of states, 2 runs (36 atoms, 48 k-points, 405-point k-mesh for the density of states, spin-polarised): 4.4 to 7.1 min each on 16 vCPUs (AMD EPYC).", "Of these, the runs added for the analysis of the shells (methods run: r²SCAN+U) used 1.9 vCPU-hours.", "Of these, the runs added for the analysis of the band edges (methods run: r²SCAN+U) used 70 vCPU-minutes.", "A calculation may also rest on runs that weren't added for it."]}}